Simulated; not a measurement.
{"series": "the step X• + H₂O → X–OH + H (X is the site's own atom), at the dangling bonds in a stack of SiO₂ on Si(001)", "what_changes": "the site", "about": "These values are gathered from the members' own records, and the series may have further members that aren't given here. A pair of members is compared in the methods that have both. The methods disagree on it if two put it in opposite orders, each by more than any stated margin, and it's otherwise too close to tell if one is within that margin. Signs are counted likewise. A percentage is null where the mean size is within the margin. Agreement between methods doesn't show that they're right.", "quantities": [{"quantity": "the reverse barrier, in eV", "methods_and_checks": ["Plane-wave PAW DFT, with waves that fade out about a cutoff of 510 eV and end at 561, the one k-point (¼, ¼, ¼) and 0.01 eV of Gaussian smearing. A learned potential proposed each route, and r²SCAN and HSE06 each relaxed its ends and its elastic band, unless a member's note says otherwise. The other hybrids are single points on HSE06's path, and the other functionals on r²SCAN's. Each member has its own lowest route, so the partner atoms can differ, as well as what the series changes. A route has a start and an end. Each is this route's own local minimum, with the reactants or the products side by side, and their lowest form can lie well under it. A site alone was relaxed once from the clean stack's structure, with no search for lower forms. Against 10 measured activation energies of H₂'s reaction with dangling bonds and of the H's loss, with zero-point terms, HSE06 was 0.35 eV off on average (16% of their size). That missed our marks, but beat predicting no change between like cases. The others' mean misses were: HISS 0.36 eV (17%), r²SCAN 0.39 eV (18%). At the Si and Ge of a channel, its barriers counted from H₂ in the gas were on average 0.33 eV too low (21%), and its energies to free an H atom 0.48 eV too high (18%). Some of the measured barriers count from H₂ dissolved in the oxide, which could move that first error by 0.1 eV (6%) either way. Those are all in Si, SiGe, SiC or SiO₂, and no other material's, passivant's or step's energy was checked."], "members": [{"member": "a dangling bond on Si, backed by three O, at H139, 3.1 Å into the amorphous SiO₂ from interface 1, Si(001) under SiO₂", "note": "In HSE06 and r²SCAN the step between the relaxed ends differs from its name, as Si138–O259 is bonded at both ends. In HSE06 and r²SCAN the H that is given off ends bonded to Si130, and not as a free atom.", "HSE06": 1.66, "HISS": 1.81, "LC-ωPBE": 1.81, "r²SCAN": 1.57, "r²SCAN+rVV10": 1.54, "RPBE": 1.51}, {"member": "a dangling bond on Si, backed by two Si and one O, at H133, 1.2 Å into the Si from interface 1, Si(001) under SiO₂", "note": "In HSE06 and r²SCAN the H that is given off ends bonded to Si124, and not as a free atom. In HSE06 and r²SCAN the program warned that an end may lie above its minimum, which would make the barrier from it too low. In HSE06 the path passes a well of at least 0.36 eV, so it is more than one step, and only one of its tops was climbed. In HSE06 the path dips at least 0.28 eV under its start on that side of the top, so the barrier from that dip is higher. In r²SCAN the path passes a well of at least 0.35 eV, so it is more than one step, and only one of its tops was climbed. In r²SCAN the path dips at least 0.27 eV under its start on that side of the top, so the barrier from that dip is higher.", "HSE06": 1.24, "HISS": 1.38, "LC-ωPBE": 1.36, "r²SCAN": 1.29, "r²SCAN+rVV10": 1.27, "RPBE": 1.18}], "agreement": {"margin": 0.05, "all methods": {"on_each_member's_sign": {"agree": 2, "disagree": 0}, "on_each_pair's_order": {"agree": 1, "disagree": 0}}, "HISS against HSE06": {"on_each_member's_sign": {"agree": 2, "disagree": 0}, "on_each_pair's_order": {"agree": 1, "disagree": 0}, "mean_difference": 0.145, "mean_absolute_difference_as_percent_of_the_mean_size": 10.0, "mean_absolute_difference_in_changes_between_members_as_percent_of_their_mean_size": 2.4}, "LC-ωPBE against HSE06": {"on_each_member's_sign": {"agree": 2, "disagree": 0}, "on_each_pair's_order": {"agree": 1, "disagree": 0}, "mean_difference": 0.135, "mean_absolute_difference_as_percent_of_the_mean_size": 9.3, "mean_absolute_difference_in_changes_between_members_as_percent_of_their_mean_size": 7.1}, "r²SCAN against HSE06": {"on_each_member's_sign": {"agree": 2, "disagree": 0}, "on_each_pair's_order": {"agree": 1, "disagree": 0}, "mean_difference": -0.02, "mean_absolute_difference_as_percent_of_the_mean_size": 4.8, "mean_absolute_difference_in_changes_between_members_as_percent_of_their_mean_size": 33.3}, "r²SCAN+rVV10 against HSE06": {"on_each_member's_sign": {"agree": 2, "disagree": 0}, "on_each_pair's_order": {"agree": 1, "disagree": 0}, "mean_difference": -0.045, "mean_absolute_difference_as_percent_of_the_mean_size": 5.2, "mean_absolute_difference_in_changes_between_members_as_percent_of_their_mean_size": 35.7}, "RPBE against HSE06": {"on_each_member's_sign": {"agree": 2, "disagree": 0}, "on_each_pair's_order": {"agree": 1, "disagree": 0}, "mean_difference": -0.105, "mean_absolute_difference_as_percent_of_the_mean_size": 7.2, "mean_absolute_difference_in_changes_between_members_as_percent_of_their_mean_size": 21.4}}}, {"quantity": "the top's height over the separated reactants, with the site neutral, any molecule in the gas and any carrier at the band edge of Si, in eV", "methods_and_checks": ["Plane-wave PAW DFT, with waves that fade out about a cutoff of 510 eV and end at 561, the one k-point (¼, ¼, ¼) and 0.01 eV of Gaussian smearing. A learned potential proposed each route, and r²SCAN and HSE06 each relaxed its ends and its elastic band, unless a member's note says otherwise. The other hybrids are single points on HSE06's path, and the other functionals on r²SCAN's. Each member has its own lowest route, so the partner atoms can differ, as well as what the series changes. A route has a start and an end. Each is this route's own local minimum, with the reactants or the products side by side, and their lowest form can lie well under it. A site alone was relaxed once from the clean stack's structure, with no search for lower forms. Against 10 measured activation energies of H₂'s reaction with dangling bonds and of the H's loss, with zero-point terms, HSE06 was 0.35 eV off on average (16% of their size). That missed our marks, but beat predicting no change between like cases. The others' mean misses were: HISS 0.36 eV (17%), r²SCAN 0.39 eV (18%). At the Si and Ge of a channel, its barriers counted from H₂ in the gas were on average 0.33 eV too low (21%), and its energies to free an H atom 0.48 eV too high (18%). Some of the measured barriers count from H₂ dissolved in the oxide, which could move that first error by 0.1 eV (6%) either way. Those are all in Si, SiGe, SiC or SiO₂, and no other material's, passivant's or step's energy was checked."], "members": [{"member": "a dangling bond on Si, backed by three O, at H139, 3.1 Å into the amorphous SiO₂ from interface 1, Si(001) under SiO₂", "note": "In HSE06 and r²SCAN the step between the relaxed ends differs from its name, as Si138–O259 is bonded at both ends. In HSE06 and r²SCAN the H that is given off ends bonded to Si130, and not as a free atom.", "HSE06": 0.12, "HISS": 0.17, "LC-ωPBE": 0.35, "r²SCAN": -0.19, "r²SCAN+rVV10": -0.38, "RPBE": 0.37}, {"member": "a dangling bond on Si, backed by two Si and one O, at H133, 1.2 Å into the Si from interface 1, Si(001) under SiO₂", "note": "In HSE06 and r²SCAN the H that is given off ends bonded to Si124, and not as a free atom. In HSE06 and r²SCAN the program warned that an end may lie above its minimum, which would make the barrier from it too low. In HSE06 the path passes a well of at least 0.36 eV, so it is more than one step, and only one of its tops was climbed. In HSE06 the path dips at least 0.28 eV under its start on that side of the top, so the barrier from that dip is higher. In r²SCAN the path passes a well of at least 0.35 eV, so it is more than one step, and only one of its tops was climbed. In r²SCAN the path dips at least 0.27 eV under its start on that side of the top, so the barrier from that dip is higher.", "HSE06": 0.47, "HISS": 0.53, "LC-ωPBE": 0.53, "r²SCAN": 0.23, "r²SCAN+rVV10": 0.04, "RPBE": 0.77}], "agreement": {"margin": 0.05, "all methods": {"on_each_member's_sign": {"agree": 0, "disagree": 1, "too_close_to_tell": 1}, "on_each_pair's_order": {"agree": 1, "disagree": 0}}, "HISS against HSE06": {"on_each_member's_sign": {"agree": 2, "disagree": 0}, "on_each_pair's_order": {"agree": 1, "disagree": 0}, "mean_difference": 0.055, "mean_absolute_difference_as_percent_of_the_mean_size": 18.6, "mean_absolute_difference_in_changes_between_members_as_percent_of_their_mean_size": 2.9}, "LC-ωPBE against HSE06": {"on_each_member's_sign": {"agree": 2, "disagree": 0}, "on_each_pair's_order": {"agree": 1, "disagree": 0}, "mean_difference": 0.145, "mean_absolute_difference_as_percent_of_the_mean_size": 49.2, "mean_absolute_difference_in_changes_between_members_as_percent_of_their_mean_size": 48.6}, "r²SCAN against HSE06": {"on_each_member's_sign": {"agree": 1, "disagree": 1}, "on_each_pair's_order": {"agree": 1, "disagree": 0}, "mean_difference": -0.275, "mean_absolute_difference_as_percent_of_the_mean_size": 93.2, "mean_absolute_difference_in_changes_between_members_as_percent_of_their_mean_size": 20.0}, "r²SCAN+rVV10 against HSE06": {"on_each_member's_sign": {"agree": 0, "disagree": 1, "too_close_to_tell": 1}, "on_each_pair's_order": {"agree": 1, "disagree": 0}, "mean_difference": -0.465, "mean_absolute_difference_as_percent_of_the_mean_size": 157.6, "mean_absolute_difference_in_changes_between_members_as_percent_of_their_mean_size": 20.0}, "RPBE against HSE06": {"on_each_member's_sign": {"agree": 2, "disagree": 0}, "on_each_pair's_order": {"agree": 1, "disagree": 0}, "mean_difference": 0.275, "mean_absolute_difference_as_percent_of_the_mean_size": 93.2, "mean_absolute_difference_in_changes_between_members_as_percent_of_their_mean_size": 14.3}}}]}